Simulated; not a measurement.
{"property": "adsorption energy", "adsorbate": "CH3F", "adsorbate_name": "fluoromethane", "adsorbate_formula": "CH3F", "surface": "bare Ru(0001)", "series": ["Adsorption of the fluoromethanes on bare Ru(0001), changing the number of F", "Adsorption of compounds of C on bare Ru(0001), changing the ligands", "Adsorption of CH3F on the close-packed faces of bare metals, changing the metal", "Adsorption of CH3F on the metals, nitrides and oxides that meet in selective deposition, changing the surface", "Adsorption of CH3F on Ru(0001), changing how the surface is ended"], "definition": "The energy of the slab with one adsorbate, less those of the relaxed clean slab and the free adsorbate, so that a negative one means binding. It has no zero-point, thermal or spin–orbit term.", "method": "Plane-wave PAW DFT, with a dipole correction and Gaussian smearing of 0.2 eV, extrapolated to none. r²SCAN+rVV10 relaxed the slabs at a cutoff of 570 eV with a shifted 2×2 mesh, and their energies are single points with a shifted 3×3 mesh. rev-vdW-DF2, vdW-DF2 and RPBE each relaxed the lowest structure and its references again, with no search of its own (so a looser form may be lower in it) and with the slab scaled to its own lattice, at 510 eV (570 for vdW-DF2). The free adsorbate is in a box, at Γ with 0.01 eV of smearing. The DFT code's cutoffs are the middle of a smooth edge, and its single points have its search for lower electronic states. The slab's runs have no spin.", "slab": "The slab was cut from the bulk crystal, with 4 atomic layers. The lowest 2 are held at the bulk's places. Its cell has 64 Ru, and one adsorbate on one side, which is 0.99 per nm².", "search": "The learned potential PET-MAD with D3 and another learned potential proposed poses from 208 starts and 48 further moves. DFT took a few steps in 10 trials, and went on to relax 4. The search was for the whole molecule, and didn't look for its reactions, whose products may lie much lower. Starts were put in contact, so a barrier may lie between the gas and a structure here.", "known_errors": "Against 16 measured energies of NH₃ and small organic molecules on Cu, Ag, Au and Pt, r²SCAN+rVV10 failed our check. It missed them by 0.22 eV on average (31% of their mean), always binding too strongly, and changes between like cases by 0.22 eV (42%). The other methods' errors in the energies were 11% in rev-vdW-DF2, 34% in vdW-DF2 and 55% in RPBE (4 cases). None of those adsorbates had F. Against the RPA on its own structures, on Cu, Ru, Mo and TiN, r²SCAN+rVV10 bound molecules more strongly by 0.42 eV on average (44%, in 38 cases), and atoms and radicals by 0.45 eV (12%, in 17). rev-vdW-DF2 did so by 21% and 13%. In 70 random cases, two searches that were at least as thorough as this one differed by over 0.05 eV in five (by up to 1.2 eV, or about 50%), and in a sixth only one of them found a minimum with the molecule whole. So a lower structure is missed in a few per cent or more. In 25 cases, 1.3 to 2 times the area moved the energy by 0.02 eV on average (1%), and 0.19 at most. On ten metallic faces two more held layers moved CO's and O's energies by 0.06 eV on average (2%), and by 0.13 at most.", "doubts": ["Some of these results are doubtful; see the notes after them."], "adsorption_energy_eV": {"r²SCAN+rVV10": -0.42, "rev-vdW-DF2": -0.28, "vdW-DF2": -0.27, "RPBE": -0.02}, "agreement": "The 4 functionals agree on the sign. They span 0.40 eV, or 95% of r²SCAN+rVV10's value.", "in_r²SCAN+rVV10": {"geometry": {"about": "A bond here is a distance within 0.4 Å of the sum of two covalent radii, or 0.3 Å with H.", "binding": "Its F is bonded to 1 Ru of the surface.", "bonds_to_the_surface": {"adsorbate F (which had bonds to 1 C) to surface Ru": {"ang": [2.39], "bond_index_ICOBI": [0.09]}}, "height_of_its_lowest_F_over_the_outermost_Ru_ang": 2.42, "its_most_changed_bonds_free_and_adsorbed_ang": {"C–F": [[1.386, 1.416]], "C–H": [[1.09, 1.088], [1.091, 1.09], [1.09, 1.09]]}, "largest_move_in_the_slab_but_for_H_ang": {"Ru": 0.03}, "shortest_distance_to_its_periodic_images_ang": 8.86}, "parts_of_the_energy_eV": {"straining_the_slab": 0.02, "straining_the_adsorbate": 0.01, "joining_the_two_in_those_shapes": -0.45}, "rVV10's_term_within_the_whole_eV": -0.2, "bader_charges_e": {"net_on_the_adsorbate's_atoms": -0.03, "at_its_closest_bonds_before_and_after": {"adsorbate F (which had bonds to 1 C)": [-0.67, -0.68], "surface Ru": [-0.06, 0.07]}}, "dipole_of_the_free_adsorbate_debye": 1.76, "work_function_clean_and_covered_eV": [5.15, 4.45], "d_band_centre_of_the_clean_site_from_the_fermi_level_eV": {"Ru": -1.59}, "vibrations": {"about": "Harmonic and unscaled. The slab is fixed but for atoms bonded to the adsorbate (unless 6.5 or more times as heavy as their partner), so some modes are partly the slab's. The zero-point change is with all of it fixed. The adsorbed list has only modes with over 12% of their kinetic energy on the adsorbate. Modes against the surface are rough, and those under 100 cm⁻¹ aren't listed.", "free_per_cm": [3110, 3108, 3020, 1490, 1489, 1478, 1195, 1195, 1053], "adsorbed_per_cm": [3145, 3117, 3019, 1467, 1465, 1451, 1176, 1171, 951, 197, 179, 150, 125, 119], "change_of_zero_point_energy_on_adsorption_eV": 0.02}, "structure": {"about": "In Å, from the slab's nearest atom, with z along the outward normal.", "cell_ang": [[10.788, 0.0, 0.0], [-5.394, 9.343, 0.0], [0.0, 0.0, 23.0]], "adsorbate": ["C 0.01 1.06 3.20", "H -0.89 1.63 2.97", "H 0.90 1.63 2.96", "H 0.02 0.71 4.23", "F 0.01 -0.10 2.39"], "nearest_atoms_of_the_slab": ["Ru 0.00 0.00 0.00", "Ru 1.36 2.35 -0.03", "Ru -1.36 2.35 -0.03", "Ru 1.35 -2.35 -0.03", "Ru -1.36 -2.35 -0.03", "Ru 2.71 0.00 -0.03", "Ru -2.71 0.00 -0.03", "Ru 0.00 4.66 -0.03", "Ru 4.04 2.33 -0.03", "Ru -4.04 2.33 -0.03"]}}, "as_the_other_functionals_relaxed_it": {"rev-vdW-DF2": {"lattice_longer_by_percent": 0.5, "binding": "Its F is near enough to the surface's Ru for a long or partial bond.", "distance_from_its_F_to_Ru_ang": 2.48}, "vdW-DF2": {"lattice_longer_by_percent": 3.6, "binding": "Its F is near enough to the surface's Ru for a long or partial bond.", "distance_from_its_F_to_Ru_ang": 2.63}, "RPBE": {"lattice_longer_by_percent": 1.4, "binding": "No atom of it is within bonding distance of the surface, and it has no ordinary hydrogen bond.", "distance_from_its_F_to_Ru_ang": 4.42}}, "orbital_levels_from_the_vacuum_eV": {"about": "An empty level within 1.2 eV of the vacuum is left out.", "r²SCAN+rVV10": {"free_adsorbate": {"highest_filled": -8.42}}}, "notes_on_the_results": {"doubts": ["In RPBE, the DFT code gave the warning density_in_vacuum for the slab with the adsorbate."]}, "runs_below": "They are those on the slab with its adsorbate, and any that ran out of memory. The references' had like inputs, and are left out with their warnings. The first steps were stopped after six on purpose, which the DFT code can call a failure.", "run_times": ["relaxations with a learned potential, and not DFT (69 atoms): 13 s on one shared H100.", "search for poses with the learned potential PET-MAD-S 1.6.0 and D3 (69 atoms): 471 s on 16 vCPUs (Intel Xeon).", "r²SCAN+rVV10 first steps from several poses in the DFT code, 3 runs (69 atoms): 319 to 773 s each on 8 vCPUs (AMD EPYC).", "r²SCAN+rVV10 relaxation, 3 runs (69 atoms): 221 to 409 s each on 8 vCPUs (AMD EPYC, Intel Xeon).", "r²SCAN+rVV10 forces at displaced structures, for vibrations, in the DFT code (69 atoms): 1,953 s on 8 vCPUs (AMD EPYC).", "r²SCAN+rVV10 single point, 2 runs (69 atoms): 287 to 544 s each on 8 vCPUs (AMD EPYC).", "rev-vdW-DF2 relaxation (69 atoms): 178 s on 8 vCPUs (AMD EPYC).", "rev-vdW-DF2 single point (69 atoms): 65 s on 8 vCPUs (AMD EPYC).", "vdW-DF2 relaxation (69 atoms): 304 s on 8 vCPUs (AMD EPYC).", "vdW-DF2 single point (69 atoms): 85 s on 8 vCPUs (AMD EPYC).", "RPBE relaxation (69 atoms): 253 s on 8 vCPUs (AMD EPYC).", "RPBE single point (69 atoms): 100 s on 8 vCPUs (AMD EPYC)."]}